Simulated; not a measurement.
{"formula": "NaAgCaCl4", "space_group": "Imma", "property": "Bader charges", "method": {"name": "r²SCAN+rVV10, with Bader's analysis of the density", "program": "our DFT code", "known_error": "In our tests on over 100 crystals, our DFT code's and VASP's mean charges of an element differed by 0.01 e in the median, and by about 0.3 e at most, in perchlorates, where our DFT code's match a calculation with all the electrons."}, "notes": ["A Bader charge is not an oxidation state: in a salt it's usually smaller, and in an alloy it also counts how the atoms share the space.", "Our own script averages the atoms' charges, and gives any maximum of the density on a bond between two like atoms of a non-metal or metalloid to those atoms.", "The remaining notes are on the crystal's structure and ground state.", "r²SCAN+rVV10 puts Cu's and Ag's filled d levels too high, so such a compound's gap is typically 1 to 2 eV too narrow, and can close."], "structure": {"cell": {"a": 7.786, "b": 8.2, "c": 11.23}, "sites": [["Na", "4c", 0.25, 0.25, 0.25], ["Ag", "4e", 0, 0.25, 0.6462], ["Ca", "4a", 0, 0, 0], ["Cl", "8h", 0, 0.0173, 0.2399], ["Cl", "8i", 0.2355, 0.25, 0.0013]], "relaxed_in": "r²SCAN+rVV10", "starting_structure": "a calculated one from the Alexandria database"}, "values": {"mean_charges_e": {"Na": 0.88, "Ag": 0.61, "Ca": 1.59, "Cl": -0.77}, "mean_basin_volumes_Å3": {"Na": 8.8, "Ag": 24.3, "Ca": 13.1, "Cl": 33.0}}, "ground_state": {"method": "r²SCAN+rVV10", "program": "our DFT code", "energy_above_hull_meV_per_atom": 32, "magnetic_order": "none"}, "run_times": {"this_property": ["Our DFT code, r²SCAN+rVV10 single point with Bader charges (14 atoms, 5×5×5 k-mesh): 44 s on 4 vCPUs (Intel Xeon)."]}}